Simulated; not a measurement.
{"step": "SiI2CH3* → CH3* + SiI2*", "face": "Cu(111)", "about": "Part of a network of reactions for the thermal atomic layer deposition of Cu on itself. The slab was cut from the crystal at rev-vdW-DF2's lattice (a = 3.608 Å), and is 6.2 Å thick, with its lowest 50% of atoms held. In rev-vdW-DF2's tests of this slab with Cl, CO and an adatom, a finer k-mesh than the energies' moved an energy of adsorption by up to 0.02 eV (1.4%), a wider cell (where the site was the same) by 0.03 eV (2.2%), and more held layers by 0.04 eV (3.0%), where the percentages are of those energies' mean size.", "method": "Plane-wave PAW DFT in our DFT code. rev-vdW-DF2 made the structures and vibrations, from starts that learned potentials proposed, and r²SCAN+rVV10, optB88-vdW and RPBE are single points on those structures. optB88-vdW is close kin to rev-vdW-DF2, so their agreement shows little, and RPBE has no dispersion, so it binds large fragments too weakly. A star marks what is adsorbed. Each fragment is alone in its cell on a clean face, where a film that grows is crowded and rough. Energies are electronic, with no zero-point energy unless they say so. The slab is Cu64, with its lowest 32 atoms held, in a cell of 0.90 nm² by 22.5 Å, with a dipole correction. Its k-mesh is 2×2 shifted for structures and 4×4 shifted for energies, which are extrapolated from a Gaussian smearing of 0.2 eV. Each energy had a search for lower electronic states. rev-vdW-DF2's also tested for a magnet, and the other methods have spin only where it found one. Wavenumbers are with the slab held still, so by the reduced mass the stretch of a bond to one of its atoms is too low, by up to about half where that atom is much the lighter. Reactants and products are each at their lowest found, and apart, from runs that aren't among those timed here. Atoms count as bonded within 1.22 times the sum of their covalent radii plus 0.1 Å, and hollows of different stacking aren't told apart.", "search": "The learned potential PET-MAD began 18 scans and 40 guesses with the bonds half made, and refined the lowest, which it also tried at 24 other places. Another learned potential climbed from 32 copies of the lowest tops. DFT tried 4 of the lowest paths, and a lower one may exist. Moves between sites and conformers are taken to be faster than the step. One calculator jumped between all these structures, which is the likely cause of any warning on its trajectory's energy.", "known_errors": ["Against 15 barriers of small molecules on Ru, Rh, Ir and NiAl, derived from measurements (three are those of functionals that match molecular beams, one of them RPBE), the mean absolute error was 0.41 eV (46% of the mean size) in rev-vdW-DF2, 0.50 (55%) in r²SCAN+rVV10, 0.35 (39%) in optB88-vdW and 0.16 (18%) in RPBE. On average rev-vdW-DF2 put the 7 from the gas 0.56 eV (77%) too low, the 5 splittings on the surface 0.29 eV (31%) too low and the 3 recombinations 0.28 eV (22%) too high. In rev-vdW-DF2, 29 differences between them of over 0.2 eV (0.87 on average) were 58% off, and 86% had the right sign. So rev-vdW-DF2 missed our pass mark (0.2 eV and 25%, with differences under 50% off and 85% right in sign). RPBE met it. Trends between faces are barely tested. No measured case had a halogen, a precursor or a large ligand, or was on Mo or a silicide.", "A random 162 steps were searched again on PET-MAD alone, about three times as hard and from another seed. In rev-vdW-DF2 its top was over 0.1 eV lower (about 14% of a typical barrier) in 24, and that much higher in 11. Only 10 of the lower ones were converged saddles that lead to the products, and those were at most 0.5 eV lower.", "As a test of the program alone, VASP made r²SCAN+rVV10 single points on the same structures for 1099 steps of smaller fragments without spin. Its barriers differed from our DFT code's by a mean 0.004 eV (0.6% of their mean size), and by at most 0.03."], "outcome": "The top is a saddle that was converged on DFT's forces, with a negative curvature along its mode. DFT relaxations from its two sides gave the structures before and after it. Those could stop at 0.05 eV/Å, so either may be a shelf and no true minimum.", "top_above_the_reactants_eV": {"rev-vdW-DF2": 1.39, "r²SCAN+rVV10": 1.45, "optB88-vdW": 1.43, "RPBE": 1.58, "range": "0.19 eV, 13% of their mean size (0.06 eV without RPBE)"}, "reaction_energy_eV": {"rev-vdW-DF2": 0.1, "r²SCAN+rVV10": -0.12, "optB88-vdW": 0.23, "RPBE": 0.07, "range": "0.35 eV, 269% of their mean size (0.35 eV without RPBE)", "signs": "differ"}, "rates": {"about": "By transition-state theory, at kT/h over the highest in free energy of the top and the two sides, with no tunnelling, diffusion or count of equivalent paths. Where two fragments meet, a constant is per site, and is to be multiplied by both coverages. The adsorbate's atoms vibrate harmonically on a rigid slab, with imaginary modes and those under 50 cm⁻¹ raised to that, which understates the entropy of what is loosely bound.", "°C": [200, 300, 400], "forward": {"rev-vdW-DF2_zero_point_change_to_the_top_eV": -0.05, "rev-vdW-DF2_prefactor_over_the_top_at_300_°C_per_s": "3.3e+12", "log10_rate_constant_per_s": {"rev-vdW-DF2": [-1.8, 0.7, 2.5], "r²SCAN+rVV10": [-2.5, 0.2, 2.0], "optB88-vdW": [-2.2, 0.4, 2.2], "RPBE": [-3.8, -0.9, 1.1], "range": [2.0, 1.6, 1.4], "range_without_RPBE": [0.7, 0.5, 0.5]}}, "backward": {"rev-vdW-DF2_zero_point_change_to_the_top_eV": -0.03, "rev-vdW-DF2_prefactor_over_the_top_at_300_°C_per_s": "8.0e+12", "log10_rate_constant_per_s": {"rev-vdW-DF2": [-0.6, 1.8, 3.4], "r²SCAN+rVV10": [-3.7, -0.7, 1.3], "optB88-vdW": [0.4, 2.6, 4.2], "RPBE": [-2.9, -0.1, 1.9], "range": [4.1, 3.3, 2.9], "range_without_RPBE": [4.1, 3.3, 2.9]}}}, "in_rev-vdW-DF2": {"apart": {"SiI2CH3*": "I to 2 Cu (×2)", "CH3*": "C to 3 Cu", "SiI2*": "I to 1 Cu; Si to 3 Cu"}, "along_the_path": {"before": {"eV_against_the_top_on_the_structures_mesh": -1.34, "parting_C1–Si5_Å": 1.9, "bonded": "I to 2 Cu; I to 3 Cu"}, "top": {"eV_against_the_top_on_the_structures_mesh": 0.0, "parting_C1–Si5_Å": 2.86, "bonded": "C to 2 Cu; I to 1 Cu (×2)"}, "after": {"eV_against_the_top_on_the_structures_mesh": 0.0, "parting_C1–Si5_Å": 3.11, "bonded": "C to 3 Cu; I to 1 Cu (×2)"}}, "at_the_top": {"bonds_to_the_slab_Å": {"C1–Cu(s)": [2.25, 2.31], "I6–Cu(s)": [2.79], "I7–Cu(s)": [2.85]}, "own_bonds_Å": {"C1–H2": 1.12, "C1–H3": 1.1, "C1–H4": 1.1, "Si5–I6": 2.6, "Si5–I7": 2.63}, "bader_charge_e": -0.35, "bader_charges_e": {"C1": -0.35, "H2": -0.03, "H3": 0.04, "H4": 0.03, "Si5": 0.64, "I6": -0.34, "I7": -0.34}, "work_function_eV": {"clean": 5.02, "with_it": 4.25}, "d_band_centre_of_the_bonded_atoms_when_clean_eV": -2.44, "largest_move_of_a_slab_atom_Å": 0.07, "wavenumbers_cm-1": "52i 10 24 30 49 55 76 130 153 221 239 260 270 616 691 962 1286 1365 2758 2945 3005", "structure_Å": "C1 0.00 0.00 1.82; H2 -0.11 1.10 1.98; H3 0.90 -0.35 2.35; H4 -0.89 -0.55 2.18; Si5 -1.06 1.63 3.92; I6 -3.34 1.29 2.72; I7 -0.35 3.85 2.70; Cu(s) 1.22 -0.87 0.07; Cu(s) -0.02 1.29 -0.03; Cu(s) -2.64 1.35 0.02; Cu(s) -1.31 3.56 0.03"}}, "run_times": ["a search for a fragment's poses with the learned potential PET-MAD (71 atoms): 708 s on 16 vCPUs (AMD EPYC).", "a search for a step's saddles with the learned potential PET-MAD (71 atoms): 2,100 s on 16 vCPUs (Intel Xeon).", "rev-vdW-DF2 search for a saddle and its ends in our DFT code, with the learned potential PET-MAD choosing the steps, 2 runs (71 atoms): 125 to 946 s each on 16 vCPUs (AMD EPYC).", "rev-vdW-DF2 relaxation of a slab in our DFT code (64 atoms): 33 s on 16 vCPUs (AMD EPYC).", "rev-vdW-DF2 single point on a slab in our DFT code, with a search for lower electronic states, 3 runs (64 to 71 atoms): 61 to 339 s each on 16 vCPUs (AMD EPYC, Intel Xeon).", "r²SCAN+rVV10 single point on a slab in our DFT code, with a search for lower electronic states, 2 runs (64 to 71 atoms): 156 to 447 s each on 16 vCPUs (AMD EPYC, Intel Xeon).", "optB88-vdW single point on a slab in our DFT code, with a search for lower electronic states, 2 runs (64 to 71 atoms): 51 to 55 s each on 16 vCPUs (AMD EPYC).", "RPBE single point on a slab in our DFT code, with a search for lower electronic states, 2 runs (64 to 71 atoms): 42 to 50 s each on 16 vCPUs (AMD EPYC).", "searches for saddles and their ends with a learned potential, and not DFT (71 atoms): 21 s on one shared H100.", "rev-vdW-DF2 force constants of an adsorbate by finite differences in our DFT code, 2 runs (71 atoms): 246 to 375 s each on 16 vCPUs (AMD EPYC)."]}